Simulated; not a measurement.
{"formula": "Cs4Ag3F10", "space_group": "I4/mmm", "property": "magnetic ground state among collinear orders", "method": {"name": "r²SCAN", "program": "dft", "known_error": "On oxides and halides that come out as metals without a U in our tests, it told rightly whether a magnet has a net moment or is an antiferromagnet in 25 of 44, and gave moments to 32 of 38 that have no magnetic order. Its competing phases and elements may have used any of our builds. Put on one zero, their energies agreed within 0.13 meV per atom in nine of ten, but about one magnetic run in fifty ended in another state."}, "notes": ["The moments are spins alone, and a site's is that within a sphere whose radius is about 0.4 of its atom's shortest bond.", "A label such as Ag1 counts that element's sites, in the structure's order.", "Without a U, r²SCAN can turn an insulating oxide or halide with moments into a metal.", "r²SCAN can give a metal moments that are too large, or that the real one lacks, and can choose the wrong order."], "caution": "Some of these results are doubtful; see the notes after them.", "values": {"magnetic_order": "ferromagnetic", "kind_of_order_is_decided_in_this_method": false, "net_moment_μB_per_formula_unit": 1.07, "magnetisation_T": 0.039, "site_moments_μB": {"Ag1": -0.14, "Ag2": 0.37, "F1": -0.03, "F2": 0.03, "F3": 0.08, "F4": 0.08}, "spin_polarisation_at_fermi_level_percent": -8, "list_of_orders": [{"order": "parallel spins", "energy_meV_per_magnetic_atom": 0}, {"order": "spins opposed in none of the Ag2–Ag2 pairs at 4.45 Å and all at 7.93 Å", "energy_meV_per_magnetic_atom": 0.0}, {"order": "spins opposed in half of the Ag2–Ag2 pairs at 4.45 Å and half at 7.93 Å", "energy_meV_per_magnetic_atom": 6.5}]}, "structure": {"cell": {"a": 4.452, "c": 32.085}, "sites": [["Cs", "4e", 0, 0, 0.298], ["Cs", "4e", 0, 0, 0.4322], ["Ag", "2a", 0, 0, 0], ["Ag", "4e", 0, 0, 0.1366], ["F", "4c", 0, 0.5, 0], ["F", "4e", 0, 0, 0.0694], ["F", "4e", 0, 0, 0.2041], ["F", "8g", 0, 0.5, 0.1367]], "relaxed_in": "r²SCAN", "starting_structure": "a calculated one from the Alexandria database"}, "ground_state": {"method": "r²SCAN", "program": "dft", "energy_above_hull_meV_per_atom": 12}, "notes_on_the_results": {"notes": ["By their coarse meshes of k-points, the list's energies can be several meV off.", "The polarisation is averaged over about 0.1 eV, and is negative since it favours the minority spin.", "Learned potentials relaxed some other structures of this formula and put them higher, and DFT didn't calculate them, so one may still be lower.", "The magnetic order is undecided, since the lowest states are too close to rank with confidence. One of them has opposed spins and no net moment, and the values are for another. The pairs that F bridges at over 140° are Ag–F–Ag at 4.45 Å (180°).", "This is the lowest state found from 11 collinear starts. The list's distances and energies, per magnetic atom, are from rougher runs with fewer k-points, on the structure relaxed from parallel spins. With the full k-points, and relaxed only where that promised a gain, the best other state lies within 0.1 meV per magnetic atom of it. The list leaves out further states, from +16.4 up. The atoms that count as magnetic here are 2/3 of the Ag."]}}